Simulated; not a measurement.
{"formula": "Sr8Sn2Ge", "space_group": "C2/m", "property": "relaxed structure and formation energy", "method": {"name": "r²SCAN", "program": "dft", "known_error": "On alloys and other crystals with few anions or none in our tests, it missed measured formation enthalpies by 0.05 eV per atom and volumes by 1.5% on average. Its competing phases and elements may have used any of our builds. Put on one zero, their energies agreed within 0.13 meV per atom in nine of ten, but about one magnetic run in fifty ended in another state."}, "notes": ["A learned potential took the relaxation's first steps, and DFT finished it. No distortion of lower symmetry was looked for, except any that an order of spins or orbitals brings, so the crystal may be unstable against one.", "The values with spin–orbit coupling rest on a further run, with no atom moved and the spins started along c. All the others leave it out.", "The hull is built from a list of measured and predicted phases of these elements, in the same method. Most of those were relaxed by a learned potential and then loosely by DFT, which in a few left the potential's cell as it was.", "The states at the Fermi level are averaged over about 0.1 eV.", "A label such as Sr1 counts that element's sites, in the structure's order.", "The formation energy is relative to fcc Sr (ferromagnetic in r²SCAN, unlike the real metal; the moments lower that metal by about 8 meV per Sr atom), grey Sn and diamond Ge.", "Our list of phases has no other structure of this formula, so none was compared.", "r²SCAN puts grey tin, the reference for Sn, about 0.1 eV per atom too far below white tin, the metal (against the real difference in Mehl et al., arXiv:2010.07168). So a metal's formation energy can be about 0.1 eV too high for each Sn atom, as our fit to measured intermetallics also finds, with a wide scatter. That changes its energy above the hull only where elemental Sn is a competing phase."], "caution": "Some of these results are doubtful; see the notes after them.", "values": {"formation_energy_eV_per_atom": -0.493, "energy_above_hull_meV_per_atom": 95, "cohesive_energy_eV_per_atom": 2.74, "band_gap_eV": 0.0, "states_at_fermi_level_per_eV_per_atom": 0.35, "unenhanced_sommerfeld_coefficient_mJ_per_K2_per_mol_of_atoms": 0.84, "density_g_per_cm3": 3.86, "volume_Å3_per_atom": 39.55, "magnetic_order": "ferromagnetic", "kind_of_order_is_decided_in_this_method": false, "net_moment_μB_per_formula_unit": 3.84, "formation_energy_with_spin_orbit_eV_per_atom": -0.493, "band_gap_with_spin_orbit_eV": 0.0, "states_at_fermi_level_with_spin_orbit_per_eV_per_atom": 0.35, "dimensions_of_bonding": 3, "is_polar": false, "nearest_neighbours_Å": {"Sr–Ge": 3.28, "Sr–Sn": 3.43}, "neighbours": {"Sr1": "1 Ge at 3.35 Å, 2 Sn at 3.72 Å and 10 Sr at 3.91 to 4.35 Å", "Sr2": "1 Ge at 3.45 Å, 3 Sn (2 at 3.46 and 1 at 3.66 Å) and 7 Sr at 3.77 to 4.08 Å", "Sr3": "3 Sn (1 at 3.44 and 2 at 3.54 Å) and 8 Sr at 3.77 to 4.22 Å", "Sr4": "2 Ge at 3.28 Å, 1 Sn at 3.43 Å and 8 Sr at 3.59 to 4.44 Å", "Sn": "9 Sr at 3.43 to 3.72 Å [1 more Sr at 4.35 Å]", "Ge": "8 Sr (4 at 3.28, 2 at 3.35 and 2 at 3.45 Å) [cube]"}, "lowest_mixture_of_other_formulas": [{"formula": "Sr2Sn", "space_group": "Pnma", "share_of_atoms": 0.545, "formation_energy_eV_per_atom": -0.753, "structure_is_from": "the Materials Project"}, {"formula": "Sr2Ge", "space_group": "Pnma", "share_of_atoms": 0.273, "formation_energy_eV_per_atom": -0.649, "structure_is_from": "the Materials Project"}, {"formula": "Sr", "share_of_atoms": 0.182}], "energy_above_that_mixture_meV_per_atom": 95}, "structure": {"cell": {"a": 21.747, "b": 5.48, "c": 7.578, "beta": 105.49}, "sites": [["Sr", "4i", 0.0907, 0, 0.4341], ["Sr", "4i", 0.1567, 0, 0.9789], ["Sr", "4i", 0.2777, 0, 0.6802], ["Sr", "4i", 0.4685, 0, 0.1962], ["Sn", "4i", 0.3202, 0, 0.2743], ["Ge", "2a", 0, 0, 0]], "relaxed_in": "r²SCAN", "before_relaxation": {"source": "a calculated one from the Alexandria database", "space_group": "C2/m", "cell": {"a": 20.746, "b": 5.611, "c": 7.753, "beta": 104.21}, "sites": [["Sr", "4i", 0.0922, 0, 0.4275], ["Sr", "4i", 0.1555, 0, 0.9588], ["Sr", "4i", 0.2871, 0, 0.6927], ["Sr", "4i", 0.4697, 0, 0.2055], ["Sn", "4i", 0.3096, 0, 0.2748], ["Ge", "2a", 0, 0, 0]]}}, "notes_on_the_results": {"notes": ["A rougher run with slight opposed spins ended close enough in energy to parallel spins that those may not be the lowest, so the kind of order isn't decided.", "DFT often gives a metal weak moments that the real one lacks, so this one's may not be real."]}, "run_times": {"relaxation_and_ground_state": ["The learned potential PET-MAD, first guess at the structure, which DFT may not use (11 atoms): 12 s on 4 vCPUs (AMD EPYC).", "r²SCAN single point, 3 runs (11 atoms): from 10 s (24 k-points, spin-polarised) to 12 s (80 k-points, light settings) on 4 vCPUs (AMD EPYC), summing to 32 s.", "r²SCAN single point, 17 runs (spin-polarised, light settings): from 10 s (11 atoms, 80 k-points) to 71 s (22 atoms, 50 k-points) on 16 vCPUs, summing to 6.6 min.", "r²SCAN relaxation, 7 runs (11 atoms): from 9 s (225 k-points, 2 steps) to 2.0 min (100 k-points, spin-polarised, 8 steps) on 16 vCPUs, summing to 5.1 min.", "r²SCAN single point with band energies (11 atoms, 225 k-points, bands at 172 k-points, spin-polarised): 44 s on 16 vCPUs (AMD EPYC).", "r²SCAN single point with density of states (11 atoms, 48 k-points, 384-point k-mesh for the density of states, spin-polarised): 21 s on 16 vCPUs (AMD EPYC).", "r²SCAN+SOC single point with density of states (11 atoms, 48 k-points, 384-point k-mesh for the density of states): 41 s on 16 vCPUs (AMD EPYC).", "Together these used 3.6 vCPU-hours."]}}